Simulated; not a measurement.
{"formula": "Ag8Zn2Al", "space_group": "C2/m", "property": "relaxed structure and formation energy", "method": {"name": "r²SCAN", "program": "dft", "known_error": "On alloys and other crystals with few anions or none in our tests, it missed measured formation enthalpies by 0.05 eV per atom and volumes by 1.5% on average. Its competing phases and elements may have used any of our builds. Put on one zero, their energies agreed within 0.13 meV per atom in nine of ten, but about one magnetic run in fifty ended in another state."}, "notes": ["A learned potential took the relaxation's first steps, and DFT finished it. No distortion of lower symmetry was looked for, except any that an order of spins or orbitals brings, so the crystal may be unstable against one.", "The hull is built from a list of measured and predicted phases of these elements, in the same method. Most of those were relaxed by a learned potential and then loosely by DFT, which in a few left the potential's cell as it was.", "In our tests the cohesive energies of 22 transition metals missed by 0.4 eV per atom on average, and a compound carries its elements' errors in proportion.", "The states at the Fermi level are averaged over about 0.1 eV.", "A label such as Ag1 counts that element's sites, in the structure's order.", "The formation energy is relative to fcc Ag, hcp Zn and fcc Al.", "Our list of phases has no other structure of this formula, so none was compared."], "structure": {"cell": {"a": 14.278, "b": 4.147, "c": 6.393, "beta": 107.05}, "sites": [["Ag", "4i", 0.0962, 0, 0.4532], ["Ag", "4i", 0.1796, 0, 0.9206], ["Ag", "4i", 0.3579, 0, 0.8031], ["Ag", "4i", 0.4543, 0, 0.2681], ["Zn", "4i", 0.2772, 0, 0.359], ["Al", "2a", 0, 0, 0]], "relaxed_in": "r²SCAN", "before_relaxation": {"source": "a calculated one from the Alexandria database", "space_group": "C2/m", "cell": {"a": 14.612, "b": 4.152, "c": 6.378, "beta": 104.6}, "sites": [["Ag", "4i", 0.095, 0, 0.4547], ["Ag", "4i", 0.1796, 0, 0.9183], ["Ag", "4i", 0.3578, 0, 0.8027], ["Ag", "4i", 0.4551, 0, 0.2649], ["Zn", "4i", 0.2772, 0, 0.3581], ["Al", "2a", 0, 0, 0]]}}, "values": {"formation_energy_eV_per_atom": -0.024, "energy_above_hull_meV_per_atom": 24, "cohesive_energy_eV_per_atom": 2.71, "band_gap_eV": 0.0, "states_at_fermi_level_per_eV_per_atom": 0.25, "unenhanced_sommerfeld_coefficient_mJ_per_K2_per_mol_of_atoms": 0.59, "density_g_per_cm3": 9.37, "volume_Å3_per_atom": 16.45, "magnetic_order": "none", "dimensions_of_bonding": 3, "is_polar": false, "nearest_neighbours_Å": {"Ag–Zn": 2.73, "Ag–Al": 2.76}, "neighbours": {"Ag1": "3 Zn (2 at 2.78 and 1 at 2.82 Å), 1 Al at 2.82 Å and 8 Ag at 2.84 to 2.98 Å [cuboctahedron]", "Ag2": "3 Zn (1 at 2.74 and 2 at 2.92 Å), 1 Al at 2.76 Å and 8 Ag (2 at 2.84, 3 at 2.86 and 3 at 2.87 Å) [cuboctahedron]", "Ag3": "3 Zn (1 at 2.73 and 2 at 2.81 Å), 7 Ag at 2.84 to 2.89 Å and 2 Al at 2.92 Å [cuboctahedron]", "Ag4": "1 Zn at 2.75 Å, 9 Ag at 2.84 to 2.96 Å and 2 Al at 2.88 Å [cuboctahedron]", "Zn": "10 Ag at 2.73 to 2.92 Å and 2 Zn at 3.00 Å [cuboctahedron]", "Al": "12 Ag at 2.76 to 2.92 Å [cuboctahedron]"}, "shortest_distances_of_other_pairs_Å": {"Zn–Al": 3.95}, "lowest_mixture_of_other_formulas": [{"formula": "Ag2Zn", "space_group": "P-62m", "share_of_atoms": 0.545, "formation_energy_eV_per_atom": -0.038, "structure_is_from": "Alexandria"}, {"formula": "Ag4Al", "space_group": "P2_13", "share_of_atoms": 0.455, "formation_energy_eV_per_atom": -0.062, "structure_is_by_analogy": true}], "energy_above_that_mixture_meV_per_atom": 24}, "notes_on_the_results": {"notes": ["No lower state came from starting with parallel spins."]}, "run_times": {"relaxation_and_ground_state": ["The learned potential PET-MAD, first guess at the structure, which DFT may not use (11 atoms): 14 s on 4 vCPUs (AMD EPYC).", "r²SCAN single point, 2 runs (11 atoms): 14 s (200 k-points, light settings) and 17 s (72 k-points, spin-polarised) on 4 vCPUs (AMD EPYC).", "r²SCAN single point, 3 runs (11 atoms): from 8 s (200 k-points, spin-polarised, light settings) to 13 s (540 k-points) on 16 vCPUs (AMD EPYC), summing to 31 s.", "r²SCAN relaxation, 2 runs (11 atoms): 13 s (225 k-points, 5 steps) and 20 s (540 k-points, 4 steps) on 16 vCPUs (AMD EPYC).", "r²SCAN single point with band energies (11 atoms, 240 k-points, bands at 348 k-points): 17 s on 16 vCPUs (AMD EPYC).", "Together these used 25 vCPU-minutes."]}}